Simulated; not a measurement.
{"formula": "Cs3Ba2USe6", "space_group": "C2/m", "property": "a calculation that gave no result", "of": {"calculation": "a fit to the energies of spin orders", "settings": {"transition": "Néel"}}, "method": {"name": "a fit to the energies of spin orders, for the crystal as relaxed in r²SCAN+rVV10", "program": "The DFT code for the ground state"}, "notes": ["The remaining notes are on the crystal's structure and ground state.", "A partly filled 5f shell has several states in r²SCAN, and a calculation can end in one that is up to 0.1 eV per atom above the lowest, with another gap and another ranking of the magnetic orders.", "The ground state's moments on uranium are the spins alone, without the orbital moments that spin–orbit coupling brings. The real moments on uranium, and their order, may be quite different, or they may vanish.", "r²SCAN puts the filled 5f levels of uranium too high and the empty ones too low, so the real gap may be much wider than r²SCAN's.", "With spin–orbit coupling a gap in r²SCAN+rVV10 is usually too narrow, so it needn't be nearer the real one than the gap without.", "r²SCAN+rVV10 can choose the wrong magnetic order, or give one to a crystal that really has none."], "caution": "The crystal's structure or ground state is in some doubt; see the notes after the results.", "structure": {"cell": {"a": 7.953, "b": 13.705, "c": 8.619, "beta": 107.78}, "sites": [["Cs", "2a", 0, 0, 0], ["Cs", "4g", 0, 0.3231, 0], ["Ba", "4h", 0, 0.1655, 0.5], ["U", "2d", 0, 0.5, 0.5], ["Se", "4i", 0.2798, 0, 0.6985], ["Se", "8j", 0.2088, 0.3554, 0.6934]], "relaxed_in": "r²SCAN+rVV10", "starting_structure": "a calculated one from the Alexandria database"}, "ground_state": {"method": "r²SCAN+rVV10", "program": "dft", "energy_above_hull_meV_per_atom": 0, "magnetic_order": "antiferromagnetic"}, "notes_on_the_results": {"notes": ["The script that sets up and analyses its runs stopped with an error, which tells nothing about the crystal or the program.", "The remaining notes are on the crystal's structure and ground state.", "The spins lie 7.9 Å or more apart and hardly couple, so they would be paramagnetic at all but the lowest temperatures.", "The ground state's band edges weren't searched for again with spin–orbit coupling, so its gap with that may be too wide."]}, "run_times": {"this_calculation": ["r²SCAN+rVV10 single point, 10 runs (24 atoms, spin-polarised): from 10 s to 25 s (both of those: 12 k-points) on 16 vCPUs, summing to 2.7 min.", "UppASD, classical Heisenberg Monte Carlo temperature scan with the model's ground state, unfinished (2 spins and 4 couplings per cell, supercells of some thousands of spins): 52 s on 16 vCPUs (Intel Xeon).", "Together these used 58 vCPU-minutes."]}}